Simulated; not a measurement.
{"material": "amorphous SiO₂/largely crystalline HfO₂ with an oxide layer of 75% Ac and 25% Mg", "family": "dipole layers between amorphous silica and largely crystalline hafnia", "design": {"dopant": "Mg", "codopant": "Ac", "share": 75}, "added_cations_1e14_per_cm2": {"Ac": 5.44, "Mg": 1.81}, "method": "Learned potentials made this structure. NEP89 quenched the two films, and PET-MAD relaxed them, and then, with every mass set to 25 u, melted the middle of the stack at 5000 K, held it at 3200 K for 4.5 ps, cooled it to 1400 K in 9 ps and then to 100 K, and relaxed it. r²SCAN at 500 eV (PAW, Γ point, dipole correction) then relaxed it for up to 12 steps, towards 0.12 eV/Å. Atoms tagged 0 stayed where the potentials put them, and those tagged 2 moved as one body. The undoped stacks' and crystalline oxides' values were calculated beforehand in the DFT code, with the same PAW files. A threshold shift is the vacuum step of a blank, which is the same stack with a layer of HfO₂, less this stack's.", "check_against_measurements": "This method missed its check: for six elements, differences between mean shifts were 0.32 V off, where 0.25 was allowed and predicting no change gives 0.44. That supports a large change's direction, and not its size. The other quantities are unchecked. No measured shift was compared for Ac.", "limits": "There is no silicon channel, gate metal or fixed charge, and the layer was put at the interface by hand. The potentials have no explicit long-range electrostatics. PET-MAD's energies favour large dipoles more than r²SCAN's do, so it probably exaggerates differences between layers. The slab's free faces can set its gap. The melt's height is fixed by an assumed volume for each oxide, which the added thickness mostly repeats.", "note": "This is one small glass. Its step scatters from glass to glass by 0.6 to 1.2 V, depending on the layer, so only the mean of many is a prediction. A state's shares are as the DFT code divides it among the atoms, and another division would give other shares.", "zero_of_the_shifts": "The blank only adds HfO₂ to HfO₂, which should shift nothing, yet its vacuum step lies 0.26 ± 0.05 V from that of the stack with no layer, for an unknown cause. So the zero of these shifts is unsure by about that much, and those from the blank were mostly more negative than the measured ones.", "threshold_shift_of_all_cells_V": {"mean": -0.437, "standard_error": 0.076, "cells": 127, "mean_from_the_stack_with_no_layer": -0.168}, "r2SCAN": {"vacuum_step_hafnia_less_silica_eV": -1.014, "slab_gap_eV": 4.066, "highest_filled_state_shares": {"O": 0.95, "Si": 0.0, "Hf": 0.03, "Ac": 0.02, "Mg": 0.0}, "lowest_empty_state_shares": {"O": 0.4, "Si": 0.0, "Hf": 0.59, "Ac": 0.0, "Mg": 0.0}, "threshold_shift_V": 0.28, "largest_force_left_eV_per_angstrom": 0.181, "dopants": {"Ac": {"effective_coordination_number": 5.3, "oxygen_bond_angstrom": 2.52, "share_of_its_oxygens_on_Si": 0.21, "share_of_its_oxygens_on_Hf": 0.79}, "Mg": {"effective_coordination_number": 4.12, "oxygen_bond_angstrom": 2.026, "share_of_its_oxygens_on_Si": 0.33, "share_of_its_oxygens_on_Hf": 0.78}}, "Si_O_Si_bridges": 44, "oxygens_on_one_Si": 8, "O_O_bonds": 0}, "structure_from_the_learned_potentials": {"cell_angstrom": [10.5, 10.5, 30.0], "elements": "O O Si O O O O O O O Si O O O Si Si O O Si Si O O Si Si O O Si O Si Si O Si Si Si Si Si O Si Si O Si O Si O O O O O Si O O O O O O Si O O O O O O O Si O O Si O O O O O O Hf Hf Hf O O O Hf O O O O O Hf O O O Hf Hf Hf O O O Hf O O O O O Hf O O O O O O O Hf O O O O Hf O Hf O O Hf Hf O O O Hf O O O O O Hf O Hf Hf Hf Hf O Hf O O O Hf O Hf Ac Ac Mg O O O Ac O O O Mg O O O O Ac Ac Ac O", "tags": "1010001011010010111101101000001110001111111110101111000010000010000101112211222121112211111212222121121221212212111112122111222222211112111222211111111111111111111", "positions_angstrom": [[8.552, 8.882, 10.298], [10.096, 2.97, 6.338], [0.941, 9.665, 11.534], [10.276, 7.886, 8.461], [8.275, 9.634, 7.818], [0.673, 5.413, 7.579], [8.363, 4.742, 10.666], [6.567, 9.819, 5.673], [1.271, 6.137, 9.94], [4.088, 9.637, 12.041], [7.968, 6.648, 6.687], [6.956, 0.496, 15.2], [10.433, 0.871, 7.882], [6.603, 4.826, 8.679], [6.36, 6.877, 12.166], [10.237, 1.318, 6.328], [0.512, 3.066, 16.57], [0.203, 3.763, 11.384], [7.222, 1.854, 11.214], [2.45, 5.646, 10.918], [8.426, 7.992, 5.831], [6.837, 0.361, 10.707], [7.714, 0.743, 13.822], [3.906, 7.888, 8.237], [3.671, 6.712, 11.076], [9.047, 0.356, 5.703], [1.273, 0.52, 8.713], [5.052, 3.951, 6.857], [8.095, 9.594, 6.205], [8.754, 8.41, 8.769], [6.32, 3.082, 10.667], [3.54, 8.365, 11.115], [3.219, 2.587, 10.049], [2.573, 0.771, 6.173], [4.541, 2.48, 7.308], [5.128, 10.182, 6.338], [1.964, 8.422, 11.418], [0.742, 4.344, 12.844], [7.397, 9.445, 11.305], [6.31, 8.239, 11.266], [6.805, 4.597, 10.258], [10.233, 9.271, 12.421], [3.39, 0.565, 12.438], [3.057, 4.167, 10.484], [1.864, 5.477, 12.423], [2.347, 10.496, 7.609], [6.973, 1.856, 12.842], [4.578, 6.407, 8.088], [9.457, 3.578, 10.366], [1.693, 3.292, 13.632], [5.991, 5.561, 11.258], [8.756, 2.153, 10.77], [7.896, 7.128, 8.256], [5.435, 1.147, 7.02], [3.135, 2.264, 6.512], [9.962, 4.317, 7.3], [7.716, 9.803, 12.905], [4.354, 2.448, 8.914], [2.32, 7.533, 7.998], [6.473, 6.124, 6.33], [8.878, 5.3, 6.577], [1.109, 0.936, 5.492], [4.02, 8.723, 9.619], [0.96, 6.769, 8.473], [9.624, 3.639, 8.747], [4.681, 8.892, 7.223], [5.628, 5.337, 7.48], [1.888, 1.88, 9.451], [3.78, 10.468, 5.414], [1.764, 0.376, 12.35], [3.744, 1.825, 11.422], [0.804, 10.118, 9.963], [5.808, 5.552, 22.576], [7.063, 2.05, 24.157], [8.4, 5.794, 14.538], [3.427, 2.147, 20.396], [8.532, 5.554, 22.762], [5.809, 2.051, 22.575], [5.771, 0.302, 24.532], [0.892, 8.764, 17.134], [5.77, 7.307, 24.531], [4.378, 0.297, 20.895], [8.621, 7.588, 15.318], [6.962, 7.286, 19.814], [0.516, 3.803, 24.523], [9.648, 7.303, 23.05], [4.853, 4.809, 18.242], [1.638, 8.752, 19.349], [3.714, 5.626, 15.357], [3.15, 10.068, 19.04], [9.44, 3.614, 17.583], [7.066, 9.049, 24.157], [7.312, 2.958, 17.762], [3.284, 2.053, 22.771], [5.812, 9.048, 22.574], [9.646, 3.803, 23.049], [0.517, 0.302, 24.524], [6.969, 4.565, 20.143], [8.533, 9.052, 22.763], [4.475, 3.77, 20.927], [9.887, 7.094, 20.845], [4.396, 7.305, 23.061], [9.243, 1.124, 14.049], [8.213, 7.301, 24.58], [2.958, 3.803, 24.583], [7.09, 10.202, 19.568], [5.77, 3.805, 24.532], [10.386, 5.013, 18.676], [8.211, 3.803, 24.576], [1.808, 9.052, 24.157], [9.761, 3.844, 20.999], [0.516, 7.302, 24.524], [1.513, 7.034, 16.744], [3.988, 1.545, 18.616], [5.219, 5.511, 20.093], [2.44, 10.164, 17.151], [0.224, 2.04, 20.454], [0.559, 5.547, 22.567], [5.314, 8.779, 15.874], [1.81, 5.55, 24.156], [7.065, 5.553, 24.157], [4.588, 7.283, 20.964], [4.787, 9.045, 18.732], [9.484, 2.081, 18.936], [9.647, 0.304, 23.051], [3.281, 9.055, 22.771], [2.957, 0.303, 24.586], [3.282, 5.554, 22.77], [0.556, 2.051, 22.569], [8.213, 0.301, 24.578], [4.397, 0.304, 23.062], [9.735, 0.268, 20.944], [5.869, 8.887, 20.429], [10.42, 8.976, 20.256], [5.172, 6.929, 15.219], [4.398, 3.805, 23.06], [6.316, 6.444, 16.824], [6.242, 4.34, 16.756], [1.773, 3.393, 20.257], [0.558, 9.048, 22.569], [8.529, 2.052, 22.763], [1.81, 2.052, 24.155], [2.956, 7.303, 24.584], [0.895, 5.29, 20.41], [4.8, 0.64, 16.116], [7.15, 2.095, 20.011], [8.235, 5.909, 20.577], [2.511, 5.837, 19.576], [10.035, 4.904, 13.748], [7.801, 6.703, 12.828], [0.865, 1.343, 14.856], [6.404, 5.098, 14.65], [5.169, 7.029, 13.238], [3.713, 1.092, 13.934], [9.417, 8.95, 14.087], [9.722, 8.842, 18.397], [0.144, 9.603, 15.531], [4.936, 3.092, 15.792], [1.829, 0.82, 20.149], [4.305, 3.918, 13.652], [7.379, 8.466, 17.396], [2.383, 4.987, 17.286], [8.389, 4.742, 16.306]]}, "structure_after_r2SCAN": {"cell_angstrom": [10.5, 10.5, 30.0], "elements": "O O Si O O O O O O O Si O O O Si Si O O Si Si O O Si Si O O Si O Si Si O Si Si Si Si Si O Si Si O Si O Si O O O O O Si O O O O O O Si O O O O O O O Si O O Si O O O O O O Hf Hf Hf O O O Hf O O O O O Hf O O O Hf Hf Hf O O O Hf O O O O O Hf O O O O O O O Hf O O O O Hf O Hf O O Hf Hf O O O Hf O O O O O Hf O Hf Hf Hf Hf O Hf O O O Hf O Hf Ac Ac Mg O O O Ac O O O Mg O O O O Ac Ac Ac O", "tags": "1010001011010010111101101000001110001111111110101111000010000010000101112211222121112211111212222121121221212212111112122111222222211112111222211111111111111111111", "positions_angstrom": [[8.579, 8.917, 10.278], [10.096, 2.97, 6.338], [0.898, 9.578, 11.477], [10.276, 7.886, 8.461], [8.275, 9.634, 7.818], [0.673, 5.413, 7.579], [8.367, 4.69, 10.676], [6.567, 9.819, 5.673], [1.24, 6.088, 9.926], [4.057, 9.518, 12.019], [7.968, 6.648, 6.687], [6.948, 0.31, 15.085], [10.433, 0.871, 7.882], [6.603, 4.826, 8.679], [6.402, 6.917, 12.143], [10.237, 1.318, 6.328], [0.368, 2.604, 16.476], [0.21, 3.604, 11.318], [7.134, 1.825, 11.159], [2.38, 5.565, 10.931], [8.426, 7.992, 5.831], [6.75, 0.347, 10.595], [7.7, 0.709, 13.748], [3.906, 7.888, 8.237], [3.616, 6.61, 11.079], [9.047, 0.356, 5.703], [1.273, 0.52, 8.713], [5.052, 3.951, 6.857], [8.095, 9.594, 6.205], [8.754, 8.41, 8.769], [6.263, 3.099, 10.66], [3.5, 8.252, 11.11], [3.206, 2.544, 10.028], [2.573, 0.771, 6.173], [4.541, 2.48, 7.308], [5.128, 10.182, 6.338], [1.914, 8.33, 11.354], [0.68, 4.156, 12.815], [7.36, 9.467, 11.213], [6.336, 8.222, 11.16], [6.807, 4.597, 10.26], [10.244, 9.23, 12.457], [3.365, 0.452, 12.344], [3.035, 4.097, 10.504], [1.783, 5.33, 12.412], [2.347, 10.496, 7.609], [6.848, 1.769, 12.771], [4.578, 6.407, 8.088], [9.429, 3.505, 10.352], [1.594, 3.102, 13.625], [6.043, 5.602, 11.237], [8.672, 2.099, 10.706], [7.896, 7.128, 8.256], [5.435, 1.147, 7.02], [3.135, 2.264, 6.512], [9.962, 4.317, 7.3], [7.74, 9.803, 12.783], [4.354, 2.448, 8.914], [2.32, 7.533, 7.998], [6.473, 6.124, 6.33], [8.878, 5.3, 6.577], [1.109, 0.936, 5.492], [4.019, 8.662, 9.637], [0.96, 6.769, 8.473], [9.624, 3.639, 8.747], [4.681, 8.892, 7.223], [5.628, 5.337, 7.48], [1.868, 1.874, 9.429], [3.78, 10.468, 5.414], [1.749, 0.297, 12.223], [3.753, 1.708, 11.338], [0.786, 10.069, 9.914], [5.6, 4.69, 22.31], [6.855, 1.188, 23.892], [8.259, 5.443, 14.471], [3.19, 1.344, 20.14], [8.324, 4.692, 22.497], [5.601, 1.188, 22.31], [5.563, -0.561, 24.266], [0.564, 8.195, 16.804], [5.562, 6.445, 24.266], [4.135, -0.542, 20.64], [8.597, 7.133, 15.342], [6.734, 6.602, 19.531], [0.308, 2.94, 24.258], [9.44, 6.44, 22.785], [4.693, 4.344, 18.048], [1.505, 7.988, 18.951], [3.583, 5.417, 15.122], [2.958, 9.318, 18.614], [9.143, 2.945, 17.337], [6.857, 8.187, 23.892], [7.012, 2.415, 17.519], [3.076, 1.191, 22.506], [5.604, 8.185, 22.308], [9.438, 2.94, 22.784], [0.309, -0.56, 24.259], [6.881, 3.886, 19.903], [8.325, 8.189, 22.498], [4.328, 2.935, 20.63], [9.735, 6.313, 20.59], [4.188, 6.443, 22.796], [9.141, 1.33, 13.958], [8.005, 6.438, 24.315], [2.75, 2.94, 24.318], [6.804, 9.522, 19.387], [5.562, 2.942, 24.267], [9.666, 4.399, 18.608], [8.003, 2.94, 24.31], [1.6, 8.189, 23.891], [9.534, 2.879, 20.755], [0.308, 6.44, 24.259], [1.066, 6.461, 16.308], [3.838, 0.822, 18.373], [5.142, 4.771, 19.928], [2.219, 9.506, 16.776], [-0.001, 1.175, 20.124], [0.351, 4.684, 22.302], [5.263, 8.506, 15.753], [1.602, 4.688, 23.89], [6.857, 4.69, 23.891], [4.358, 6.479, 20.725], [4.551, 8.228, 18.463], [9.269, 1.311, 18.589], [9.438, -0.559, 22.786], [3.073, 8.193, 22.506], [2.749, -0.559, 24.321], [3.074, 4.692, 22.504], [0.348, 1.188, 22.304], [8.004, -0.561, 24.313], [4.189, -0.559, 22.797], [9.562, -0.583, 20.68], [5.58, 8.147, 20.166], [10.389, 8.166, 20.027], [5.074, 6.66, 15.082], [4.19, 2.942, 22.794], [6.24, 6.041, 16.62], [6.074, 3.949, 16.567], [1.532, 2.578, 19.97], [0.35, 8.185, 22.304], [8.321, 1.189, 22.497], [1.602, 1.19, 23.89], [2.748, 6.44, 24.319], [0.522, 4.438, 20.157], [4.757, 0.369, 15.95], [6.964, 1.423, 19.832], [8.174, 5.293, 19.766], [1.966, 5.14, 19.214], [9.91, 4.743, 13.59], [7.841, 6.812, 12.858], [0.762, 0.871, 14.693], [6.246, 4.875, 14.367], [5.177, 7.106, 13.153], [3.662, 0.974, 13.823], [9.15, 8.405, 13.828], [9.549, 8.17, 18.241], [-0.28, 9.254, 15.369], [4.721, 2.836, 15.612], [1.626, -0.01, 19.812], [4.198, 3.67, 13.446], [7.248, 8.135, 17.257], [2.194, 4.508, 16.906], [8.19, 4.154, 16.035]]}, "run_times": ["melt and quench of 2 cells with the learned potential PET-MAD, 64 runs (163 atoms): 2,132 to 4,833 s each on 4 vCPUs (AMD EPYC, Intel Xeon).", "r²SCAN relaxation, 127 runs (163 atoms): 269 to 2,180 s each on 16 vCPUs (AMD EPYC, Intel Xeon).", "HSE06 single point, 4 runs (163 atoms): 701 to 1,604 s each on 16 vCPUs (AMD EPYC, Intel Xeon)."]}